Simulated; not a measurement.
{"formula": "Sr2Au3Al", "space_group": "Fmmm", "property": "Mössbauer parameters", "of": {"nucleus": "197Au"}, "method": {"name": "r²SCAN", "program": "dft", "known_error": "Those of linear gold(I) were 11 to 38% too small, and those of square-planar gold(III) up to 1.9 mm/s off, most of all where the measured one is near zero."}, "notes": ["Spin–orbit coupling is left out, which can move the gradients at and beside Au. In our tests it moved some heavy elements' by next to nothing, and Bi's in Bi₂Se₃ by over half.", "The line was fitted to shifts from −1.47 to +2.45 mm/s, so one outside that range may be further off."], "values": {"sites": {"Au1": {"isomer_shift_mm_per_s": null, "quadrupole_splitting_mm_per_s": 2.73, "Vzz_1e21_V_per_m2": 25.4, "asymmetry": 0.29, "Vzz_axis": "along a"}, "Au2": {"isomer_shift_mm_per_s": null, "quadrupole_splitting_mm_per_s": 3.41, "Vzz_1e21_V_per_m2": 31.6, "asymmetry": 0.32, "Vzz_axis": "along a"}}}, "structure": {"cell": {"a": 8.369, "b": 9.262, "c": 15.921}, "sites": [["Sr", "8f", 0.25, 0.25, 0.25], ["Sr", "8g", 0.2392, 0, 0], ["Au", "8i", 0, 0, 0.1756], ["Au", "16m", 0, 0.2343, 0.4122], ["Al", "8i", 0, 0, 0.3334]], "relaxed_in": "r²SCAN", "starting_structure": "a calculated one from the Alexandria database"}, "ground_state": {"method": "r²SCAN", "program": "dft", "energy_above_hull_meV_per_atom": 62, "magnetic_order": "none"}, "notes_on_the_results": {"notes": ["The parameters are for atoms at rest. Velocities are for the γ ray of 77.3 keV. The splitting has the sign of eQVzz, for the ground level's tabulated quadrupole moment Q of +547 mb (Stone, IAEA, INDC(NDS)-0833, 2021). A site's number counts its element's sites in the structure's order.", "At Au1 the isomer shift comes out as +5.38 mm/s.", "At Au2 the isomer shift comes out as +5.49 mm/s.", "By Löwdin's projections in the DFT code, Au1's d orbitals hold 9.68 electrons, and dxy + dx²−y² − (dxz + dyz)/2 − dz² is −0.03, with z along the axis of Vzz; Au2's d orbitals hold 9.69 electrons, and dxy + dx²−y² − (dxz + dyz)/2 − dz² is −0.04, with z along the axis of Vzz. These counts move charge from anions to cations, so they compare only between sites with like neighbours, and to about 0.03 electron. A positive imbalance makes Vzz more positive, but uneven p orbitals, which aren't counted, often outweigh it.", "The isomer shift is against a source in Pt, from the density at the nucleus by a straight line that is fitted to the measured shifts of 12 sites. It misses those by nearly a fifth of their range, so the shift isn't given as a value.", "The remaining notes are on the crystal's structure and ground state.", "Another structure of this formula, one from Alexandria in space group Pmm2, lies 16 meV per atom below the crystal."]}, "run_times": {"this_property": ["r²SCAN single point with electric field gradients (12 atoms, 600 k-points): 2.7 min on 4 vCPUs (Intel Xeon).", "r²SCAN single point with electric field gradients on a coarser k-mesh as a check (12 atoms, 288 k-points): 61 s on 4 vCPUs (Intel Xeon).", "r²SCAN single point (12 atoms, 288 k-points): 23 s on 16 vCPUs (Intel Xeon).", "Together these used 21 vCPU-minutes."]}}